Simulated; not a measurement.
{"formula": "Pd6Pt5Cu", "space_group": "Cmmm", "property": "plasma frequency and Fermi velocity", "method": {"name": "r²SCAN", "program": "The DFT code and BoltzTraP2 26.3.1", "known_error": "In our tests on 28 metals, its plasma frequencies missed the measured ones by 13% in the median and were mostly too high, most of all in the magnets Fe and FeSn, at 1.7 and 2.6 times the measured."}, "notes": ["BoltzTraP2 interpolated the bands from 9612 irreducible k-points. The sums over the Fermi surface are at 300 K, without spin–orbit coupling. The plasma frequency is Drude's, unscreened. All electrons are taken to have one mean free path λ, which isn't calculated. Correlations that make electrons heavier are left out."], "caution": "Some of these results are doubtful; see the notes after them.", "values": {"plasma_frequency_eV": 4.61, "rms_fermi_velocity_1e5_m_per_s": 2.8, "resistivity_times_mean_free_path_1e-16_ohm_m2": 8.01, "lowest_plasma_frequency_eV": 4.03, "highest_plasma_frequency_eV": 4.95, "resistivity_times_mean_free_path_along_best_axis_1e-16_ohm_m2": 7.26, "resistivity_times_mean_free_path_along_worst_axis_1e-16_ohm_m2": 9.07}, "structure": {"cell": {"a": 3.916, "b": 11.671, "c": 7.769}, "sites": [["Pd", "4k", 0, 0, 0.2569], ["Pd", "8n", 0, 0.3344, 0.2558], ["Pt", "2b", 0.5, 0, 0], ["Pt", "4i", 0, 0.165, 0], ["Pt", "4j", 0, 0.1632, 0.5], ["Cu", "2c", 0.5, 0, 0.5]], "relaxed_in": "r²SCAN", "starting_structure": "a calculated one from the Alexandria database"}, "ground_state": {"method": "r²SCAN", "program": "dft", "energy_above_hull_meV_per_atom": 22, "magnetic_order": "none"}, "notes_on_the_results": {"notes": ["The plasma frequency is 4.95 eV along a, 4.80 along b and 4.03 along c, with a root mean square of 4.61. On their own k-mesh, these sums have 1.54 states per eV and atom at the Fermi level.", "The resistivity times λ is 7.26 × 10⁻¹⁶ Ω m² along a, 7.92 along b and 9.07 along c, with a harmonic mean of 8.01.", "These figures aren't quite converged: between the two densest k-meshes that were used, the lowest, the middle and the highest plasma frequency differ by 0.10, 0.18 and 0.19 eV, and their root mean square by 3%."]}, "run_times": {"this_property": ["r²SCAN single point with band energies, 29 runs (12 atoms, 240 k-points): from 12 s (bands at 81 k-points) to 41 s (bands at 686 k-points) on 16 vCPUs (AMD EPYC), summing to 12 min.", "BoltzTraP2, band interpolation and Boltzmann transport, 4 runs (12 atoms, 13 bands): from 8 s (81 irreducible k-points) to 15 s (1,326 irreducible k-points) on 4 vCPUs (AMD EPYC), summing to 47 s.", "BoltzTraP2, band interpolation and Boltzmann transport, 2 runs (12 atoms, 13 bands): 42 s (3,474 irreducible k-points) and 5.5 min (9,612 irreducible k-points) on 32 vCPUs.", "Together these used 6.7 vCPU-hours."]}}